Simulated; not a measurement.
{"material": "amorphous SiO₂/largely crystalline HfO₂ with an oxide layer of 75% La and 25% Mg", "family": "dipole layers between amorphous silica and largely crystalline hafnia", "design": {"dopant": "La", "codopant": "Mg", "share": 25}, "added_cations_1e14_per_cm2": {"La": 5.44, "Mg": 1.81}, "method": "Learned potentials made this structure. NEP89 quenched the two films, and PET-MAD relaxed them, and then, with every mass set to 25 u, melted the middle of the stack at 5000 K, held it at 3200 K for 4.5 ps, cooled it to 1400 K in 9 ps and then to 100 K, and relaxed it. r²SCAN at 500 eV (PAW, Γ point, dipole correction) then relaxed it for up to 12 steps, towards 0.12 eV/Å. Atoms tagged 0 stayed where the potentials put them, and those tagged 2 moved as one body. The undoped stacks' and crystalline oxides' values were calculated beforehand in the DFT code, with the same PAW files. A threshold shift is the vacuum step of a blank, which is the same stack with a layer of HfO₂, less this stack's.", "check_against_measurements": "This method missed its check: for six elements, differences between mean shifts were 0.32 V off, where 0.25 was allowed and predicting no change gives 0.44. That supports a large change's direction, and not its size. The other quantities are unchecked.", "limits": "There is no silicon channel, gate metal or fixed charge, and the layer was put at the interface by hand. The potentials have no explicit long-range electrostatics. PET-MAD's energies favour large dipoles more than r²SCAN's do, so it probably exaggerates differences between layers. The slab's free faces can set its gap. The melt's height is fixed by an assumed volume for each oxide, which the added thickness mostly repeats.", "note": "This is one small glass. Its step scatters from glass to glass by 0.6 to 1.2 V, depending on the layer, so only the mean of many is a prediction. A state's shares are as the DFT code divides it among the atoms, and another division would give other shares.", "zero_of_the_shifts": "The blank only adds HfO₂ to HfO₂, which should shift nothing, yet its vacuum step lies 0.26 ± 0.05 V from that of the stack with no layer, for an unknown cause. So the zero of these shifts is unsure by about that much, and those from the blank were mostly more negative than the measured ones.", "threshold_shift_of_all_cells_V": {"mean": -0.544, "standard_error": 0.069, "cells": 126, "mean_from_the_stack_with_no_layer": -0.279}, "r2SCAN": {"vacuum_step_hafnia_less_silica_eV": -0.142, "slab_gap_eV": 3.182, "highest_filled_state_shares": {"O": 0.92, "Si": 0.0, "Hf": 0.03, "La": 0.04, "Mg": 0.0}, "lowest_empty_state_shares": {"O": 0.54, "Si": 0.43, "Hf": 0.01, "La": 0.02, "Mg": 0.0}, "threshold_shift_V": -1.272, "largest_force_left_eV_per_angstrom": 0.04, "dopants": {"La": {"effective_coordination_number": 4.6, "oxygen_bond_angstrom": 2.375, "share_of_its_oxygens_on_Si": 0.56, "share_of_its_oxygens_on_Hf": 0.4}, "Mg": {"effective_coordination_number": 4.38, "oxygen_bond_angstrom": 2.069, "share_of_its_oxygens_on_Si": 0.2, "share_of_its_oxygens_on_Hf": 0.6}}, "Si_O_Si_bridges": 39, "oxygens_on_one_Si": 17, "O_O_bonds": 0}, "structure_from_the_learned_potentials": {"cell_angstrom": [10.5, 10.5, 29.0], "elements": "O O O O O Si Si O Si Si Si O Si Si O O O Si O Si Si O O Si Si Si O O O O O Si O O O O O O O O Si O O O Si O O O O O O O O Si O O O Si Si O Si Si Si O Si O Si O O O O O Hf O O O Hf O Hf O O O O O O O Hf O O O Hf Hf O O O O Hf O O O O O O Hf Hf O Hf O Hf O O Hf O O Hf Hf O O Hf O Hf O Hf O Hf O Hf O O Hf O Hf O O Hf O O O O O O O Hf Hf O O O La O O La Mg O La La O O O O O Mg La La", "tags": "1010110000001111001011010011000100110011101000010101110010110100101101102112222212121122122122212121111111122221112221122112111222121212212112111111111111111111111", "positions_angstrom": [[0.818, 7.688, 11.516], [6.463, 9.793, 5.179], [9.342, 5.892, 11.02], [7.145, 3.904, 5.56], [7.378, 6.004, 12.721], [8.896, 1.87, 8.324], [5.062, 9.721, 6.017], [4.737, 3.018, 6.103], [2.286, 0.317, 6.096], [1.471, 7.931, 7.365], [6.609, 5.971, 8.452], [3.157, 4.156, 7.833], [3.278, 4.585, 11.614], [9.77, 7.284, 11.784], [1.416, 8.075, 9.004], [4.157, 5.682, 12.377], [5.326, 6.929, 8.077], [5.747, 4.28, 6.294], [3.416, 7.957, 10.858], [3.699, 2.698, 7.293], [1.914, 8.408, 10.515], [4.399, 3.48, 10.933], [3.79, 0.089, 5.46], [5.302, 3.758, 15.684], [8.681, 3.822, 6.128], [6.807, 9.943, 8.446], [1.879, 9.978, 10.96], [6.243, 8.688, 12.29], [4.597, 8.189, 5.907], [6.177, 4.528, 7.845], [0.676, 4.201, 8.472], [4.028, 2.147, 10.039], [8.748, 3.639, 7.747], [8.982, 10.395, 5.24], [9.69, 7.005, 13.389], [6.833, 5.889, 10.067], [1.889, 9.407, 6.808], [8.011, 6.479, 7.731], [9.572, 1.932, 9.752], [7.478, 1.029, 8.433], [2.066, 4.693, 8.816], [4.516, 2.015, 8.511], [6.391, 3.864, 14.471], [9.978, 0.842, 7.456], [9.97, 1.032, 5.84], [5.452, 10.163, 7.556], [8.366, 7.775, 5.417], [2.064, 3.927, 12.419], [2.732, 6.909, 7.113], [2.4, 1.957, 10.339], [0.962, 0.732, 5.232], [2.908, 1.08, 12.961], [4.426, 0.796, 10.883], [2.798, 0.714, 11.442], [9.45, 2.54, 5.481], [2.49, 1.681, 6.97], [10.374, 1.547, 12.755], [7.912, 9.303, 5.758], [7.43, 9.389, 11.465], [6.806, 9.436, 9.945], [9.066, 6.73, 6.472], [7.767, 5.31, 11.295], [4.341, 6.862, 6.768], [4.889, 5.607, 5.863], [9.017, 0.855, 13.323], [9.337, 5.275, 5.79], [8.232, 6.446, 14.098], [8.218, 2.074, 14.078], [0.046, 7.358, 6.802], [2.575, 5.242, 10.214], [7.922, 3.736, 11.41], [7.828, 9.237, 7.392], [9.537, 9.393, 22.281], [4.056, 5.824, 20.165], [1.659, 9.218, 19.356], [0.149, 0.643, 22.002], [6.868, 7.642, 23.372], [5.717, 2.393, 23.811], [4.277, 2.391, 22.292], [2.909, 9.384, 23.754], [7.512, 7.612, 14.841], [0.464, 5.893, 23.817], [9.072, 2.429, 19.961], [5.717, 5.896, 23.811], [8.734, 3.976, 17.727], [1.073, 4.02, 17.978], [6.869, 4.144, 23.377], [2.907, 5.888, 23.765], [6.177, 3.907, 19.284], [0.15, 4.141, 22.005], [9.534, 2.393, 22.284], [2.884, 7.69, 19.709], [2.872, 0.641, 21.806], [5.397, 4.141, 21.996], [2.908, 2.383, 23.77], [3.96, 2.274, 20.15], [9.535, 5.893, 22.28], [7.06, 6.218, 18.951], [0.465, 2.39, 23.821], [9.492, 7.869, 18.075], [9.351, 5.824, 20.138], [3.984, 0.638, 17.984], [9.137, 10.063, 14.272], [5.368, 9.566, 18.429], [8.388, 7.643, 19.642], [5.878, 9.56, 16.539], [4.513, 7.673, 12.472], [5.398, 7.639, 21.986], [4.28, 5.889, 22.291], [2.874, 7.629, 21.806], [8.156, 2.397, 23.749], [5.185, 5.685, 18.401], [7.931, 0.359, 12.053], [1.671, 6.17, 19.22], [1.617, 7.638, 23.391], [1.615, 4.138, 23.397], [8.125, 4.143, 21.792], [1.298, 0.813, 17.923], [8.238, 3.384, 15.749], [8.124, 0.647, 21.792], [6.866, 0.644, 23.375], [4.412, 7.645, 18.288], [10.499, 2.29, 18.154], [8.156, 9.394, 23.742], [5.097, 2.392, 18.484], [10.1, 2.634, 16.014], [8.197, 0.439, 19.641], [2.872, 4.131, 21.813], [0.466, 9.391, 23.818], [4.282, 9.389, 22.283], [0.959, 8.08, 16.37], [1.617, 0.639, 23.393], [6.258, 2.785, 16.69], [0.153, 7.644, 21.997], [8.084, 4.308, 19.593], [5.717, 9.393, 23.805], [8.157, 5.897, 23.744], [9.413, 9.406, 20.238], [8.127, 7.641, 21.79], [4.084, 9.498, 20.154], [8.765, 5.202, 15.039], [5.395, 0.643, 21.99], [2.384, 4.187, 19.584], [2.525, 0.635, 19.558], [3.471, 8.545, 13.805], [6.375, 0.96, 19.005], [5.237, 5.198, 16.435], [6.134, 2.211, 12.855], [5.973, 0.417, 14.1], [8.781, 8.479, 11.358], [4.122, 0.085, 15.3], [7.216, 9.504, 15.023], [9.242, 0.567, 18.002], [10.401, 3.364, 11.037], [1.555, 2.427, 14.54], [1.383, 2.382, 19.875], [7.022, 9.107, 19.408], [4.001, 2.883, 15.237], [1.778, 0.349, 15.211], [3.808, 4.041, 18.208], [0.246, 9.501, 17.922], [0.141, 6.1, 17.34], [0.926, 8.962, 14.408]]}, "structure_after_r2SCAN": {"cell_angstrom": [10.5, 10.5, 29.0], "elements": "O O O O O Si Si O Si Si Si O Si Si O O O Si O Si Si O O Si Si Si O O O O O Si O O O O O O O O Si O O O Si O O O O O O O O Si O O O Si Si O Si Si Si O Si O Si O O O O O Hf O O O Hf O Hf O O O O O O O Hf O O O Hf Hf O O O O Hf O O O O O O Hf Hf O Hf O Hf O O Hf O O Hf Hf O O Hf O Hf O Hf O Hf O Hf O O Hf O Hf O O Hf O O O O O O O Hf Hf O O O La O O La Mg O La La O O O O O Mg La La", "tags": "1010110000001111001011010011000100110011101000010101110010110100101101102112222212121122122122212121111111122221112221122112111222121212212112111111111111111111111", "positions_angstrom": [[0.794, 7.574, 11.482], [6.463, 9.793, 5.179], [9.309, 5.79, 10.963], [7.145, 3.904, 5.56], [7.308, 5.933, 12.642], [8.892, 1.866, 8.323], [5.062, 9.721, 6.017], [4.737, 3.018, 6.103], [2.286, 0.317, 6.096], [1.471, 7.931, 7.365], [6.609, 5.971, 8.452], [3.157, 4.156, 7.833], [3.203, 4.547, 11.593], [9.736, 7.184, 11.716], [1.388, 8.026, 8.989], [4.087, 5.619, 12.374], [5.326, 6.929, 8.077], [5.747, 4.28, 6.294], [3.399, 7.899, 10.81], [3.699, 2.698, 7.293], [1.886, 8.326, 10.502], [4.291, 3.424, 10.905], [3.79, 0.089, 5.46], [5.112, 3.632, 15.408], [8.681, 3.822, 6.128], [6.807, 9.943, 8.446], [1.791, 9.899, 10.894], [6.248, 8.565, 12.242], [4.597, 8.189, 5.907], [6.177, 4.528, 7.845], [0.676, 4.201, 8.472], [3.929, 2.099, 10.004], [8.748, 3.639, 7.747], [8.982, 10.395, 5.24], [9.614, 6.914, 13.317], [6.795, 5.886, 10.052], [1.889, 9.407, 6.808], [8.011, 6.479, 7.731], [9.57, 1.886, 9.74], [7.468, 1.024, 8.44], [2.057, 4.722, 8.792], [4.516, 2.015, 8.511], [6.232, 3.738, 14.222], [9.978, 0.842, 7.456], [9.97, 1.032, 5.84], [5.452, 10.163, 7.556], [8.366, 7.775, 5.417], [1.952, 3.907, 12.349], [2.732, 6.909, 7.113], [2.304, 1.888, 10.248], [0.962, 0.732, 5.232], [2.796, 1.043, 12.864], [4.322, 0.727, 10.808], [2.689, 0.648, 11.362], [9.45, 2.54, 5.481], [2.49, 1.681, 6.97], [10.315, 1.47, 12.66], [7.912, 9.303, 5.758], [7.413, 9.269, 11.397], [6.75, 9.356, 9.9], [9.066, 6.73, 6.472], [7.722, 5.239, 11.237], [4.341, 6.862, 6.768], [4.889, 5.607, 5.863], [8.951, 0.76, 13.182], [9.337, 5.275, 5.79], [8.149, 6.358, 14.015], [8.105, 1.982, 13.854], [0.046, 7.358, 6.802], [2.57, 5.254, 10.189], [7.842, 3.664, 11.301], [7.828, 9.237, 7.392], [9.169, 9.203, 21.962], [3.722, 5.627, 19.844], [1.311, 9.012, 19.116], [-0.218, 0.453, 21.682], [6.501, 7.453, 23.052], [5.349, 2.203, 23.492], [3.91, 2.201, 21.972], [2.541, 9.195, 23.434], [7.438, 7.505, 14.788], [0.097, 5.704, 23.498], [8.723, 2.24, 19.677], [5.35, 5.706, 23.492], [8.468, 3.791, 17.485], [0.814, 3.787, 17.637], [6.502, 3.954, 23.058], [2.54, 5.698, 23.446], [5.832, 3.722, 18.991], [-0.217, 3.952, 21.685], [9.167, 2.204, 21.964], [2.541, 7.49, 19.397], [2.504, 0.452, 21.487], [5.03, 3.951, 21.676], [2.541, 2.194, 23.451], [3.593, 2.128, 19.817], [9.168, 5.704, 21.96], [6.725, 6.017, 18.658], [0.098, 2.201, 23.502], [9.105, 7.684, 17.757], [9.009, 5.648, 19.815], [3.639, 0.467, 17.668], [9.043, 9.961, 14.122], [5.022, 9.384, 18.148], [8.024, 7.461, 19.333], [5.649, 9.416, 16.293], [4.492, 7.587, 12.426], [5.031, 7.45, 21.666], [3.912, 5.699, 21.971], [2.507, 7.439, 21.486], [7.788, 2.207, 23.43], [4.864, 5.516, 18.096], [7.922, 0.256, 11.89], [1.337, 5.948, 18.954], [1.25, 7.449, 23.071], [1.248, 3.948, 23.078], [7.757, 3.953, 21.473], [0.898, 0.576, 17.696], [8.017, 3.232, 15.528], [7.757, 0.457, 21.472], [6.498, 0.454, 23.055], [4.077, 7.46, 17.98], [10.156, 2.104, 17.929], [7.789, 9.204, 23.422], [4.758, 2.22, 18.176], [9.85, 2.443, 15.789], [7.823, 0.258, 19.336], [2.505, 3.941, 21.494], [0.099, 9.201, 23.499], [3.914, 9.2, 21.964], [0.72, 7.89, 16.216], [1.25, 0.449, 23.073], [6.02, 2.641, 16.428], [-0.215, 7.454, 21.677], [7.726, 4.132, 19.32], [5.35, 9.203, 23.485], [7.789, 5.707, 23.424], [9.066, 9.229, 19.9], [7.76, 7.451, 21.47], [3.729, 9.31, 19.841], [8.656, 5.064, 14.888], [5.028, 0.453, 21.67], [2.091, 3.976, 19.268], [2.181, 0.433, 19.261], [3.402, 8.478, 13.684], [5.998, 0.776, 18.736], [4.996, 5.08, 16.12], [6.106, 2.082, 12.579], [5.924, 0.334, 13.877], [8.764, 8.368, 11.239], [4.02, 0.053, 15.04], [7.1, 9.405, 14.886], [8.836, 0.421, 17.684], [10.375, 3.333, 11.027], [1.392, 2.335, 14.506], [1.037, 2.2, 19.589], [6.658, 8.922, 19.133], [3.813, 2.756, 14.988], [1.657, 0.244, 15.07], [3.498, 3.872, 17.849], [-0.144, 9.29, 17.737], [-0.2, 5.885, 17.115], [0.818, 8.835, 14.322]]}, "run_times": ["melt and quench of 2 cells with the learned potential PET-MAD, 64 runs (163 atoms): 2,056 to 5,463 s each on 4 vCPUs (AMD EPYC, Intel Xeon).", "r²SCAN relaxation, 126 runs (163 atoms): 130 to 1,142 s each on 16 vCPUs (AMD EPYC, Intel Xeon).", "HSE06 single point, 4 runs (163 atoms): 418 to 1,018 s each on 16 vCPUs (AMD EPYC, Intel Xeon)."]}